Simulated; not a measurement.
{"formula": "Zr4AgN2", "space_group": "Cmcm", "property": "relaxed structure and formation energy", "method": {"name": "r²SCAN", "program": "dft", "known_error": "On compounds other than oxides and halides in our tests, it missed measured formation enthalpies by 0.06 eV per atom and volumes by 1.6% on average. Its competing phases and elements may have used any of our builds. Put on one zero, their energies agreed within 0.13 meV per atom in nine of ten, but about one magnetic run in fifty ended in another state."}, "notes": ["A learned potential took the relaxation's first steps, and DFT finished it. No distortion of lower symmetry was looked for, except any that an order of spins or orbitals brings, so the crystal may be unstable against one.", "The hull is built from a list of measured and predicted phases of these elements, in the same method. Most of those were relaxed by a learned potential and then loosely by DFT, which in a few left the potential's cell as it was.", "In our tests the cohesive energies of 22 transition metals missed by 0.4 eV per atom on average, and a compound carries its elements' errors in proportion.", "The states at the Fermi level are averaged over about 0.1 eV.", "A label such as Zr1 counts that element's sites, in the structure's order.", "The formation energy is relative to ω-Zr (lower in r²SCAN than its usual form), fcc Ag and N₂ molecules.", "Our list of phases has no other structure of this formula, so none was compared."], "structure": {"cell": {"a": 3.346, "b": 11.317, "c": 11.877}, "sites": [["Zr", "4a", 0, 0, 0], ["Zr", "4c", 0, 0.4194, 0.25], ["Zr", "8f", 0, 0.2578, 0.603], ["Ag", "4c", 0, 0.115, 0.25], ["N", "8f", 0, 0.3678, 0.0613]], "relaxed_in": "r²SCAN", "before_relaxation": {"source": "a calculated one from the Alexandria database", "space_group": "Cmcm", "cell": {"a": 3.366, "b": 11.391, "c": 11.947}, "sites": [["Zr", "4a", 0, 0, 0], ["Zr", "4c", 0, 0.4184, 0.25], ["Zr", "8f", 0, 0.2574, 0.6028], ["Ag", "4c", 0, 0.1144, 0.25], ["N", "8f", 0, 0.3678, 0.0612]]}}, "values": {"formation_energy_eV_per_atom": -1.161, "energy_above_hull_meV_per_atom": 32, "cohesive_energy_eV_per_atom": 6.19, "band_gap_eV": 0.0, "states_at_fermi_level_per_eV_per_atom": 0.35, "unenhanced_sommerfeld_coefficient_mJ_per_K2_per_mol_of_atoms": 0.82, "density_g_per_cm3": 7.4, "volume_Å3_per_atom": 16.06, "magnetic_order": "none", "dimensions_of_bonding": 3, "is_polar": false, "nearest_neighbours_Å": {"Zr–N": 2.25, "Zr–Ag": 2.78}, "neighbours": {"Zr1": "4 N at 2.36 Å, 12 Zr at 3.16 to 3.53 Å and 2 Ag at 3.24 Å", "Zr2": "2 N at 2.32 Å (151° apart), 3 Ag (2 at 2.78 and 1 at 3.44 Å) and 10 Zr (4 at 3.14, 2 at 3.35 and 4 at 3.53 Å)", "Zr3": "3 N (2 at 2.25 and 1 at 2.31 Å), 2 Ag at 2.81 Å and 10 Zr at 2.97 to 3.49 Å", "Ag": "9 Zr (6 at 2.78 to 2.81 and 3 at 3.24 to 3.44 Å) and 2 Ag at 3.35 Å", "N": "6 Zr at 2.25 to 2.36 Å [NZr₆ octahedron, angles 81 to 98°]"}, "lowest_mixture_of_other_formulas": [{"formula": "Zr2AgN", "space_group": "Cmcm", "share_of_atoms": 0.571, "formation_energy_eV_per_atom": -1.052, "structure_is_from": "Alexandria"}, {"formula": "Zr2N", "space_group": "P4_2/mnm", "share_of_atoms": 0.429, "formation_energy_eV_per_atom": -1.38, "structure_is_from": "the Materials Project"}], "energy_above_that_mixture_meV_per_atom": 32}, "notes_on_the_results": {"notes": ["Through its 4 N, Zr1 shares edges with 4 Zr, and corners with 12 Zr (Zr–N–Zr 95 to 175°). Through its 2 N, Zr2 shares corners with 10 Zr (Zr–N–Zr 87 to 162°). Through its 3 N, Zr3 shares edges with 3 Zr, and corners with 9 Zr (Zr–N–Zr 87 to 175°). That count leaves out Ag.", "No lower state came from starting with parallel spins."]}, "run_times": {"relaxation_and_ground_state": ["The learned potential PET-MAD, first guess at the structure, which DFT may not use (14 atoms): 14 s on 4 vCPUs (AMD EPYC).", "r²SCAN single point, 2 runs (14 atoms): 15 s (225 k-points, light settings) and 16 s (48 k-points, spin-polarised) on 4 vCPUs (AMD EPYC).", "r²SCAN single point, 3 runs (14 atoms): from 9 s to 16 s (both of those: 225 k-points, spin-polarised, light settings) on 16 vCPUs (AMD EPYC), summing to 39 s.", "r²SCAN relaxation (14 atoms, 192 k-points, 5 steps): 12 s on 16 vCPUs (AMD EPYC).", "r²SCAN single point with band energies (14 atoms, 192 k-points, bands at 206 k-points): 19 s on 16 vCPUs (AMD EPYC).", "Together these used 22 vCPU-minutes."]}}